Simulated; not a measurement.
{"material": "amorphous Si₉₅Al₅ oxynitride with 50% N", "nominal_atomic_percent": {"Al": 1.94, "N": 30.62, "O": 30.62, "Si": 36.82}, "how_its_cells_were_made": "The learned potential PET-MAD-S 1.6 cooled 6 melts of about 98 atoms (starting temperature 4000 to 4300 K) at 87 to 94 K/ps, with its pressure corrected to DFT's, to 45% of their starting temperature, and then to 300 K in a few ps. VASP, in r²SCAN+rVV10 without spin, then relaxed each glass's atoms and volume at 0 K. Springs kept the hot anions from pairing. So fast a quench leaves more disorder than a real glass has, and the composition may really crystallise or unmix.", "cells": 6, "density": {"method": "The volume that VASP's r²SCAN+rVV10 gave after the learned potential's quench.", "known_error": "It was 4% from the measured density (root mean square) in 45 oxide glasses and dense films.", "g_per_cm3": 2.8}, "thermal_conductivity": {"method": "Calculated by the harmonic theory of Allen and Feldman, in r²SCAN+rVV10 without spin, by our plane-wave PAW DFT code. That relaxed each cell's atoms again at its volume, to 0.003 eV/Å, and found its force constants by perturbation theory, at 500 eV and Γ. They were interpolated to 4×4×4 wavevectors, with the long-ranged forces of the Born charges. A mode's diffusivity sums its couplings to the others by the heat flux, and we gave that sum's delta function a Gaussian's standard deviation of 1.7 to 1.8 meV, which is four spacings of the lower half of the modes. The modes have Bose–Einstein statistics, and the structure is frozen at every temperature. Anharmonicity, the long free paths of sound waves, any electrons' heat and a film's interfaces are left out.", "known_error": "It usually reads low, and it failed its check on films. For about 55 bulk oxide glasses at room temperature, it gave a median 0.8 of the measured value, and 0.65 to 1.1 for eight in ten. About a quarter of those were measured as diffusivities, which we multiplied by our own heat capacities. For 19 oxide and nitride films the median was 0.8 too, but that range was 0.5 to 1.6, and it predicted the changes between one laboratory's films no better than assuming none. In–Zn and In–Ga–Zn oxides read 0.45 to 0.75, and no oxide of Hf or Zr could be checked. Other temperatures are nearly unchecked, and the cold values can be much lower still, as Si₃N₄'s was at 100 K.", "numerical_tests": "In tests on three to fourteen oxide cells each, other k-points, a higher cutoff or HSE06 moved the value at 300 K by under 2%. Twice the atoms moved Al₂O₃'s by 2%, and SiO₂'s by −1 ± 8%. VASP's force constants, with our own sum, agreed within 3% in two cells.", "cautions": ["Some of these results are doubtful; see the notes after them."], "at_300_k_w_per_m_k": 1.17, "its_standard_error_over_the_cells": 0.03, "by_cell_at_300_k_w_per_m_k": {"1": 1.16, "2": 1.04, "3": 1.18, "4": 1.21, "5": 1.25, "6": 1.21}, "thermal_diffusivity_at_300_k_mm2_per_s": 0.591, "by_temperature_w_per_m_k": {"100 K": 0.461, "150 K": 0.719, "200 K": 0.915, "250 K": 1.06, "300 K": 1.17, "400 K": 1.33, "500 K": 1.42, "600 K": 1.48}, "notes_on_the_results": {"cautions": ["In cells 1, 3, 5 and 6, halving or doubling the Gaussian changes the value at 100 K by 11 to 12%."]}}, "minimum_thermal_conductivity": {"method": "Cahill and Pohl's formula, for comparison, with the speeds of sound from Voigt's averages of VASP's r²SCAN+rVV10 elastic constants. For those a learned potential proposed how the ions follow a strain.", "known_error": "For about 75 oxides and nitrides, the value at 300 K was a median 1.0 times the measured one, and 0.7 to 1.6 for eight in ten. Such cells' Young's moduli average about a fifth under the measured ones, so the speeds are probably a tenth low.", "longitudinal_and_transverse_speeds_km_per_s": [8.38, 4.91], "at_300_k_w_per_m_k": 1.4, "at_high_temperature_w_per_m_k": 1.9}, "thermodynamics": {"method": "Our harmonic sums over the same r²SCAN+rVV10 modes of our DFT code, at constant volume.", "known_error": "They weren't checked against measurements. They leave out anharmonicity, expansion, the glass transition and the configurational entropy.", "heat_capacity_j_per_g_k": {"100 K": 0.198, "150 K": 0.351, "200 K": 0.489, "250 K": 0.608, "300 K": 0.709, "400 K": 0.862, "500 K": 0.965, "600 K": 1.03}, "vibrational_entropy_at_300_k_j_per_k_and_mole_of_atoms": 11.5, "zero_point_energy_mev_per_atom": 108.0}, "vibrations": {"method": "Our sums over the same harmonic r²SCAN+rVV10 modes and Allen–Feldman diffusivities of our DFT code, with the cells pooled. A participation ratio is 1 where all atoms share a mode's energy equally.", "known_error": "They weren't checked against measurements. In four cells of various glasses, VASP's wavenumbers agreed within about 5 cm⁻¹ (root mean square). So small a cell describes the lowest band poorly, and overstates a localised mode's participation ratio.", "columns": ["per cent of the modes", "their mean diffusivity in mm²/s", "per cent of the conductivity at 300 K", "their mean participation ratio at Γ", "per cent of the infrared intensity at Γ, by the Born charges of every cell"], "by_wavenumber_per_cm": {"0 to 100": [1.9, 1.571, 8.7, 0.27, 0.1], "100 to 200": [9.3, 0.839, 22.1, 0.47, 0.5], "200 to 300": [12.0, 0.714, 22.5, 0.47, 1.4], "300 to 400": [13.5, 0.613, 19.5, 0.49, 4.0], "400 to 500": [11.9, 0.475, 11.6, 0.47, 7.1], "500 to 600": [7.4, 0.431, 5.5, 0.43, 4.9], "600 to 700": [7.6, 0.355, 3.8, 0.34, 6.1], "700 to 800": [8.3, 0.255, 2.4, 0.3, 12.1], "800 to 900": [8.0, 0.227, 1.6, 0.24, 20.5], "900 to 1000": [6.7, 0.199, 0.9, 0.18, 18.6], "1000 to 1100": [6.8, 0.249, 0.8, 0.18, 14.5], "1100 to 1200": [4.8, 0.247, 0.4, 0.14, 6.7], "1200 to 1300": [1.5, 0.125, 0.1, 0.05, 2.4], "1300 to 1400": [0.2, 0.053, 0.0, 0.02, 0.9], "1400 to 1500": [0.1, 0.025, 0.0, 0.02, 0.2]}}, "dielectric_response": {"method": "Perturbation theory in r²SCAN+rVV10 by our DFT code, on a shifted 2×2×2 mesh, with the ions' part from the harmonic modes at Γ. One soft mode can dominate that part in a cell, so these are medians over every cell.", "known_error": "These weren't themselves checked against measurements. In 356 oxide cells both constants were a median 2% above those of a method in VASP, whose static constant erred by about 25% against measured oxides. That one was 1.6 to 1.8 times too high for five of nine films with much La or Zr, and only 0.4 to 0.6 of the four highest measured constants, those of Nb₂O₅, SrTa₂O₆, LaLuO₃ and a bismuth borate.", "electronic_dielectric_constant": 3.19, "static_dielectric_constant": 6.77, "mean_born_charges_e": {"Al": 2.83, "N": -2.22, "O": -1.87, "Si": 3.25}}, "run_times": ["r²SCAN+rVV10 relaxation, perturbation theory with a field and Allen–Feldman sums in our DFT code, 6 runs (98 atoms): 320 to 365 s each on 16 vCPUs (AMD EPYC)."]}